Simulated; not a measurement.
{"material": "amorphous SiO₂/largely crystalline HfO₂ with an oxide layer of 75% Ga and 25% C", "family": "dipole layers between amorphous silica and largely crystalline hafnia", "design": {"dopant": "C", "codopant": "Ga", "share": 75}, "added_cations_1e14_per_cm2": {"C": 1.81, "Ga": 5.44}, "method": "Learned potentials made this structure. NEP89 quenched the two films, and PET-MAD relaxed them, and then, with every mass set to 25 u, melted the middle of the stack at 5000 K, held it at 3200 K for 4.5 ps, cooled it to 1400 K in 9 ps and then to 100 K, and relaxed it. r²SCAN at 500 eV (PAW, Γ point, dipole correction) then relaxed it for up to 12 steps, towards 0.12 eV/Å. Atoms tagged 0 stayed where the potentials put them, and those tagged 2 moved as one body. The undoped stacks' and crystalline oxides' values were calculated beforehand in the DFT code, with the same PAW files. A threshold shift is the vacuum step of a blank, which is the same stack with a layer of HfO₂, less this stack's. In trials with C alone, no chain of bonds joined the silica to the hafnia in 12 of 16 cells. The shift of such a cell is that of two separate faces with the oxide between them, and not of a bonded gate stack. About half of the carbon was free CO₂.", "check_against_measurements": "This method missed its check: for six elements, differences between mean shifts were 0.32 V off, where 0.25 was allowed and predicting no change gives 0.44. That supports a large change's direction, and not its size. The other quantities are unchecked. No measured shift was compared for C. No measured shift was compared for Ga.", "limits": "There is no silicon channel, gate metal or fixed charge, and the layer was put at the interface by hand. The potentials have no explicit long-range electrostatics. PET-MAD's energies favour large dipoles more than r²SCAN's do, so it probably exaggerates differences between layers. The slab's free faces can set its gap. The melt's height is fixed by an assumed volume for each oxide, which the added thickness mostly repeats.", "note": "This is one small glass. Its step scatters from glass to glass by 0.6 to 1.2 V, depending on the layer, so only the mean of many is a prediction. A state's shares are as the DFT code divides it among the atoms, and another division would give other shares.", "zero_of_the_shifts": "The blank only adds HfO₂ to HfO₂, which should shift nothing, yet its vacuum step lies 0.26 ± 0.05 V from that of the stack with no layer, for an unknown cause. So the zero of these shifts is unsure by about that much, and those from the blank were mostly more negative than the measured ones.", "threshold_shift_of_all_cells_V": {"mean": 0.051, "standard_error": 0.082, "cells": 126, "mean_from_the_stack_with_no_layer": 0.314}, "r2SCAN": {"vacuum_step_hafnia_less_silica_eV": -1.997, "slab_gap_eV": 4.141, "highest_filled_state_shares": {"O": 0.96, "Si": 0.03, "Hf": 0.01, "Ga": 0.01, "C": 0.0}, "lowest_empty_state_shares": {"O": 0.51, "Si": 0.0, "Hf": 0.17, "Ga": 0.31, "C": 0.01}, "threshold_shift_V": 0.702, "largest_force_left_eV_per_angstrom": 0.058, "dopants": {"C": {"effective_coordination_number": 2.47, "oxygen_bond_angstrom": 1.222, "share_of_its_oxygens_on_Si": 0.0, "share_of_its_oxygens_on_Hf": 0.2}, "Ga": {"effective_coordination_number": 3.87, "oxygen_bond_angstrom": 1.849, "share_of_its_oxygens_on_Si": 0.19, "share_of_its_oxygens_on_Hf": 0.71}}, "Si_O_Si_bridges": 45, "oxygens_on_one_Si": 6, "O_O_bonds": 0}, "structure_from_the_learned_potentials": {"cell_angstrom": [10.5, 10.5, 29.0], "elements": "O O Si O O O O Si O O O Si O O O Si O Si Si O O O O O O O Si O Si Si O O O Si O O Si O Si O Si O O O O Si O O Si O Si O O O O Si O O Si O O Si Si O O Si Si O Si Si O O O O Hf O O O O O O O O O Hf Hf O Hf Hf O O Hf O Hf O O O Hf O Hf Hf O O O O O O Hf Hf O O O Hf Hf O O Hf O Hf O O Hf O O O Hf O O O O Hf Hf O Hf O O O Hf O O O O Hf Hf Ga C O Ga Ga O O O Ga C O O O O O O Ga O O O Ga", "tags": "100010011000011001001011001001101010111110011001111100111000010011110011221211122212221211122112112121212221221112121211222212211112221121112121111111111111111111111", "positions_angstrom": [[6.516, 9.348, 9.791], [10.329, 9.98, 5.483], [3.38, 1.358, 6.186], [6.757, 5.049, 8.38], [0.482, 9.349, 10.175], [6.169, 8.656, 5.683], [4.841, 9.188, 7.865], [3.83, 8.188, 12.065], [7.046, 5.202, 12.403], [3.032, 5.545, 5.258], [8.821, 7.913, 5.559], [7.364, 7.682, 6.226], [7.902, 3.769, 6.411], [8.5, 8.101, 10.642], [2.921, 2.423, 10.247], [0.332, 0.782, 6.301], [10.494, 8.426, 7.591], [4.079, 2.114, 9.2], [10.331, 9.633, 8.68], [9.469, 2.91, 8.407], [9.13, 4.144, 10.826], [4.723, 3.605, 9.007], [5.603, 5.87, 10.372], [4.894, 0.796, 9.7], [10.488, 4.592, 6.703], [1.016, 7.548, 5.292], [10.161, 3.505, 9.732], [3.54, 8.05, 5.92], [9.413, 3.357, 6.846], [5.947, 6.357, 11.878], [2.522, 0.556, 15.03], [0.295, 0.471, 7.905], [0.325, 2.177, 10.377], [10.304, 8.426, 5.961], [4.411, 6.664, 12.384], [1.853, 0.997, 5.866], [1.246, 9.422, 11.657], [6.53, 7.856, 12.138], [8.463, 1.156, 13.152], [3.24, 5.47, 15.514], [1.719, 1.922, 11.153], [9.912, 2.078, 5.979], [6.963, 6.157, 5.923], [6.687, 3.449, 10.534], [0.769, 4.604, 9.184], [3.625, 4.202, 6.024], [1.872, 6.428, 7.423], [2.22, 8.129, 11.8], [7.813, 8.657, 9.22], [4.223, 8.874, 10.608], [5.91, 4.491, 9.598], [1.958, 0.384, 11.568], [3.558, 1.579, 7.793], [3.666, 2.724, 5.334], [7.765, 2.545, 12.629], [5.007, 9.687, 9.446], [4.155, 9.028, 13.408], [4.324, 0.111, 5.719], [2.386, 6.914, 5.94], [5.187, 4.408, 6.391], [7.48, 7.823, 7.826], [7.965, 8.664, 12.129], [4.714, 9.126, 6.264], [2.556, 3.998, 7.247], [8.536, 8.182, 13.572], [0.469, 2.959, 13.488], [7.75, 3.86, 11.676], [1.663, 2.931, 12.41], [6.7, 4.818, 6.768], [1.29, 4.928, 7.659], [1.241, 3.15, 14.891], [8.757, 9.882, 8.806], [6.354, 5.763, 23.678], [1.103, 8.517, 21.917], [1.023, 9.418, 15.134], [1.095, 5.789, 21.726], [4.554, 7.276, 17.986], [0.964, 2.051, 17.906], [1.111, 7.322, 18.011], [4.607, 8.519, 21.906], [4.606, 0.544, 21.72], [6.354, 0.513, 23.673], [0.095, 0.599, 15.788], [2.851, 5.764, 23.672], [9.856, 9.637, 22.215], [8.102, 1.8, 23.31], [2.845, 4.688, 20.129], [8.102, 7.048, 23.308], [1.108, 0.721, 19.527], [3.004, 1.875, 19.443], [1.21, 4.49, 18.187], [4.603, 1.801, 23.304], [4.602, 3.267, 21.915], [4.603, 0.592, 19.626], [6.298, 4.699, 20.15], [9.853, 8.201, 23.742], [8.167, 5.899, 15.319], [8.14, 0.633, 19.508], [6.351, 8.204, 23.729], [4.562, 5.986, 19.587], [4.603, 7.054, 23.299], [6.368, 9.878, 20.028], [6.351, 2.954, 23.739], [4.596, 9.818, 18.097], [1.099, 3.264, 21.914], [9.85, 5.76, 23.678], [8.109, 8.514, 21.917], [9.883, 8.532, 18.271], [9.848, 4.383, 22.208], [9.85, 2.952, 23.735], [6.37, 7.148, 19.729], [9.834, 4.659, 20.008], [8.07, 5.976, 19.542], [2.85, 4.385, 22.208], [9.867, 1.909, 19.872], [2.857, 8.203, 23.729], [2.838, 8.503, 18.253], [9.857, 0.511, 23.686], [9.828, 3.319, 18.393], [2.846, 7.155, 19.831], [2.851, 2.953, 23.734], [2.856, 9.636, 22.204], [8.109, 0.538, 21.73], [4.604, 5.788, 21.722], [9.782, 7.141, 19.747], [1.102, 1.8, 23.306], [2.858, 0.512, 23.671], [8.517, 1.695, 17.807], [4.557, 4.253, 18.25], [6.238, 1.825, 19.259], [8.107, 7.794, 15.464], [6.353, 4.385, 22.209], [8.1, 3.26, 21.915], [1.1, 7.05, 23.306], [2.823, 8.645, 16.022], [9.461, 3.294, 16.221], [8.101, 5.788, 21.726], [1.098, 6.006, 19.59], [8.064, 9.694, 18.081], [2.825, 9.879, 20.023], [1.099, 0.542, 21.726], [9.871, 9.871, 19.962], [6.36, 9.636, 22.204], [6.289, 8.517, 18.227], [2.809, 3.529, 18.65], [2.197, 5.883, 15.245], [1.149, 6.323, 14.981], [4.534, 8.988, 15.18], [6.259, 3.549, 18.688], [6.187, 8.447, 15.961], [0.614, 9.391, 13.2], [9.93, 8.514, 16.082], [9.257, 4.588, 14.999], [3.607, 0.94, 15.681], [7.916, 4.338, 18.267], [8.106, 10.33, 12.227], [8.086, 7.258, 17.762], [10.056, 1.598, 13.243], [3.41, 1.92, 16.486], [1.128, 9.828, 18.046], [8.946, 1.448, 16.054], [9.95, 4.236, 13.405], [7.957, 0.87, 14.676], [4.713, 0.368, 15.533], [1.438, 1.9, 16.135]]}, "structure_after_r2SCAN": {"cell_angstrom": [10.5, 10.5, 29.0], "elements": "O O Si O O O O Si O O O Si O O O Si O Si Si O O O O O O O Si O Si Si O O O Si O O Si O Si O Si O O O O Si O O Si O Si O O O O Si O O Si O O Si Si O O Si Si O Si Si O O O O Hf O O O O O O O O O Hf Hf O Hf Hf O O Hf O Hf O O O Hf O Hf Hf O O O O O O Hf Hf O O O Hf Hf O O Hf O Hf O O Hf O O O Hf O O O O Hf Hf O Hf O O O Hf O O O O Hf Hf Ga C O Ga Ga O O O Ga C O O O O O O Ga O O O Ga", "tags": "100010011000011001001011001001101010111110011001111100111000010011110011221211122212221211122112112121212221221112121211222212211112221121112121111111111111111111111", "positions_angstrom": [[6.516, 9.333, 9.79], [10.329, 9.98, 5.483], [3.38, 1.358, 6.186], [6.757, 5.049, 8.38], [0.471, 9.337, 10.152], [6.169, 8.656, 5.683], [4.841, 9.188, 7.865], [3.79, 8.18, 11.988], [7.021, 5.214, 12.344], [3.032, 5.545, 5.258], [8.821, 7.913, 5.559], [7.364, 7.682, 6.226], [7.902, 3.769, 6.411], [8.492, 8.035, 10.583], [2.953, 2.387, 10.276], [0.332, 0.782, 6.301], [10.494, 8.426, 7.591], [4.092, 2.11, 9.197], [10.331, 9.633, 8.68], [9.469, 2.91, 8.407], [9.123, 4.138, 10.778], [4.723, 3.605, 9.007], [5.536, 5.869, 10.34], [4.928, 0.798, 9.679], [10.488, 4.592, 6.703], [1.016, 7.548, 5.292], [10.176, 3.504, 9.713], [3.54, 8.05, 5.92], [9.413, 3.357, 6.846], [5.902, 6.354, 11.834], [2.294, 0.537, 14.94], [0.295, 0.471, 7.905], [0.34, 2.162, 10.33], [10.304, 8.426, 5.961], [4.375, 6.668, 12.365], [1.853, 0.997, 5.866], [1.209, 9.408, 11.623], [6.48, 7.855, 12.05], [8.363, 1.124, 12.996], [2.97, 5.494, 15.363], [1.712, 1.908, 11.14], [9.912, 2.078, 5.979], [6.963, 6.157, 5.923], [6.683, 3.46, 10.492], [0.784, 4.602, 9.185], [3.625, 4.202, 6.024], [1.872, 6.428, 7.423], [2.181, 8.116, 11.762], [7.811, 8.653, 9.195], [4.188, 8.854, 10.539], [5.894, 4.5, 9.579], [1.92, 0.372, 11.581], [3.558, 1.579, 7.793], [3.666, 2.724, 5.334], [7.684, 2.546, 12.561], [5.014, 9.689, 9.426], [4.12, 9.086, 13.279], [4.324, 0.111, 5.719], [2.386, 6.914, 5.94], [5.187, 4.408, 6.391], [7.48, 7.823, 7.826], [7.923, 8.646, 12.024], [4.714, 9.126, 6.264], [2.556, 3.998, 7.247], [8.461, 8.184, 13.479], [0.324, 2.978, 13.375], [7.744, 3.874, 11.626], [1.589, 2.938, 12.381], [6.7, 4.818, 6.768], [1.29, 4.928, 7.659], [1.012, 3.192, 14.816], [8.755, 9.886, 8.809], [6.059, 5.73, 23.426], [0.809, 8.484, 21.665], [0.789, 9.356, 15.041], [0.801, 5.756, 21.474], [4.287, 7.225, 17.768], [0.646, 1.97, 17.7], [0.842, 7.258, 17.788], [4.313, 8.486, 21.654], [4.312, 0.511, 21.469], [6.06, 0.48, 23.421], [-0.167, 0.546, 15.607], [2.557, 5.731, 23.42], [9.562, 9.604, 21.963], [7.808, 1.767, 23.058], [2.567, 4.629, 19.878], [7.808, 7.016, 23.056], [0.813, 0.666, 19.288], [2.712, 1.837, 19.202], [0.938, 4.414, 17.943], [4.309, 1.769, 23.052], [4.308, 3.234, 21.663], [4.309, 0.566, 19.379], [6.013, 4.64, 19.896], [9.559, 8.169, 23.49], [7.914, 5.864, 15.131], [7.838, 0.588, 19.268], [6.057, 8.171, 23.477], [4.291, 5.93, 19.342], [4.309, 7.021, 23.047], [6.074, 9.843, 19.788], [6.057, 2.921, 23.487], [4.312, 9.765, 17.878], [0.805, 3.232, 21.662], [9.556, 5.727, 23.426], [7.815, 8.481, 21.665], [9.613, 8.473, 18.075], [9.554, 4.351, 21.956], [9.556, 2.919, 23.483], [6.094, 7.096, 19.51], [9.55, 4.61, 19.754], [7.793, 5.93, 19.299], [2.556, 4.352, 21.956], [9.552, 1.862, 19.648], [2.562, 8.17, 23.477], [2.573, 8.443, 18.054], [9.562, 0.478, 23.435], [9.536, 3.257, 18.161], [2.571, 7.093, 19.604], [2.557, 2.92, 23.483], [2.562, 9.603, 21.952], [7.815, 0.505, 21.478], [4.31, 5.756, 21.47], [9.512, 7.082, 19.535], [0.807, 1.767, 23.055], [2.564, 0.479, 23.419], [8.191, 1.658, 17.586], [4.284, 4.219, 18.002], [5.935, 1.792, 19.014], [7.871, 7.755, 15.313], [6.059, 4.352, 21.957], [7.806, 3.227, 21.663], [0.806, 7.018, 23.054], [2.609, 8.6, 15.839], [9.164, 3.233, 16.008], [7.806, 5.755, 21.474], [0.819, 5.937, 19.34], [7.792, 9.646, 17.854], [2.539, 9.84, 19.786], [0.805, 0.509, 21.474], [9.591, 9.83, 19.723], [6.066, 9.604, 21.952], [6.013, 8.475, 18.022], [2.553, 3.484, 18.384], [1.944, 5.922, 15.051], [0.911, 6.376, 14.74], [4.326, 9.006, 15.055], [5.984, 3.508, 18.413], [5.955, 8.422, 15.809], [0.482, 9.35, 13.106], [9.682, 8.45, 15.935], [9.006, 4.555, 14.813], [3.38, 0.947, 15.578], [7.634, 4.3, 18.021], [8.073, 10.308, 12.051], [7.824, 7.209, 17.561], [9.946, 1.597, 13.12], [3.172, 1.931, 16.37], [0.866, 9.768, 17.802], [8.684, 1.383, 15.861], [9.788, 4.242, 13.256], [7.768, 0.759, 14.466], [4.49, 0.386, 15.426], [1.17, 1.844, 15.95]]}, "run_times": ["melt and quench of 2 cells with the learned potential PET-MAD, 64 runs (165 atoms): 2,053 to 5,381 s each on 4 vCPUs (AMD EPYC, Intel Xeon).", "r²SCAN relaxation, 126 runs (165 atoms): 139 to 1,157 s each on 16 vCPUs (AMD EPYC, Intel Xeon).", "HSE06 single point, 4 runs (165 atoms): 400 to 751 s each on 16 vCPUs (AMD EPYC, Intel Xeon)."]}